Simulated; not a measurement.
{"material": "Mo(110) on AlPO₄(10−12) (berlinite structure)", "family": "metal films on oxides and halides", "design": {"metal": "Mo(110)", "substrate": "AlPO4(10-12)"}, "interface": "Mo(110) on AlPO₄(10−12) (berlinite structure)", "metal_structure": "bcc", "model": "A clean film on a clean face, at 0 K. It is strained to a common cell with at least six of its atoms to a layer, and never to a smaller one or a multiple of that, even where the two lattices match, so it usually meets the face at many different sites. The work of adhesion is the work to part them, or twice the metal's surface energy if that is less. The contact angle follows from it by the Young–Dupré equation.", "method": "r²SCAN+rVV10 with PAW, in the DFT code. The learned potential PET-MAD searched for the face's reconstruction and the film's placing, and DFT relaxed the lowest that it found, with the ceramic's lower half held and the film's outer layers rigid. There is no dipole correction. The search had left different reconstructions on the slab's top and its underside, and the film was laid on each. The first is the top's, and the second is the underside's, copied to the top. The work is counted from the more stable interface, which is the second, to the lower of the two bare slabs and of the two free films. The structures, the distances and the work before the sides relax are that interface's. The ceramic's surface energy is that of a slab with the lower of those two reconstructions on both sides, by r²SCAN+rVV10, with its own PAW datasets and a smooth cutoff centred on 540 eV. The metal's surface energy is for the film's own strain, by r²SCAN+rVV10, with its own PAW datasets and a smooth cutoff centred on 450 eV. The crystal was strained in the plane as the film is, and its planes' spacing was relaxed. A slab of eight such planes, with one cell in the plane and so no room to reconstruct, was relaxed, and counted from that crystal. With no strain that method gives 3.37 J/m², against 3.37 at 450 eV in the DFT code. Each material's crystal and the ceramic's surface energy were calculated once beforehand, and aren't among this design's timed runs. The crystals are from the DFT code.", "check_against_measurements": {"summary": "The work of adhesion was compared with published wetting, mostly read at second hand (Harding 1970, Ogino 1973, Li 1992, Gladkikh 2015, and others). Nearly all is of liquid drops, whose works were divided by 0.78, the median ratio of the liquids' measured tensions to the calculated surface energies. On 46 pairs, changes were 0.73 J/m² off, against 0.84 for predicting none, but changes of substrate alone were no better than predicting none, and Fe, Co and Ni on silica came out about 1 J/m² too low. So the least change is supported only for a change of metal. A single contact angle, fitted to all pairs, does better, at 0.60. Pairs that reacted in the laboratory were left out, though some are allowed here, such as Ti on MgO. The angle was not scored, and the height and the barrier are unchecked. Three pairs that were found later, on Y₂O₃ and BaTiO₃, were missed by 0.4 to 0.6 J/m², and leave those figures nearly as they are. Only 16 of the listed crystals were compared, so the rest are unchecked, as are films of Sb, Bi and compounds.", "properties": {"work of adhesion": {"bar": "missed, with an error in a change of 0.73 J/m² where at most 0.45 was allowed, and 73% of signs right where 80% were needed", "least_change_taken_as_resolved": "0.8 J/m²"}}, "failed": {"a work of adhesion's change between two substrates": "an error in a change of 0.68 J/m², against a bar of 0.45 and 0.60 for predicting no change"}}, "caution": "Some of these results are doubtful; see the notes after them.", "work_of_adhesion_J_per_m2": 1.26, "work_to_part_J_per_m2": 1.26, "work_to_part_before_sides_relax_J_per_m2": 2.99, "work_to_part_by_PET_MAD_J_per_m2": 0.88, "given_back_as_sides_relax_J_per_m2": {"film": 0.11, "ceramic": 1.63}, "contact_angle_degrees": 129, "metal_surface_energy_J_per_m2": 3.34, "ceramic_surface_energy_mean_of_both_faces_J_per_m2": 1.08, "first_layer_above_highest_ceramic_atom_angstrom": 1.3, "first_layer_to_nearest_ceramic_atom": {"Mo–O": {"least_angstrom": 2.09, "mean_angstrom": 2.58, "film_atoms": 18, "film_atoms_near_the_least": 9, "near_means_within_angstrom": 0.35}, "Mo–Al": {"least_angstrom": 2.69, "mean_angstrom": 3.46, "film_atoms": 18, "film_atoms_near_the_least": 6, "near_means_within_angstrom": 0.35}, "Mo–P": {"least_angstrom": 3.14, "mean_angstrom": 3.64, "film_atoms": 18, "film_atoms_near_the_least": 7, "near_means_within_angstrom": 0.35}}, "in_the_top_angstrom_of_a_cell_of_the_bare_face": "5 O, for the reconstruction under the film", "area_angstrom2": 135.0, "film_principal_strains": [0.0374, 0.0345], "angle_as_laid_between_film_shortest_in_plane_bond_and_face_shortest_repeat_degrees": 15.8, "k_mesh": [3, 2, 1], "electron_barrier_with_HSE06_edges_eV": 3.12, "ceramic_HSE06_gap_on_its_mesh_eV": 7.84, "barrier_range_over_the_middle_atoms_eV": 0.82, "barrier_definition": "The bulk's HSE06 conduction edge, lined up on the electrostatic potential at the slab's middle atoms, less the slab's r²SCAN+rVV10 Fermi level. The range is the span of those atoms' line-ups. That span is between single sites of a thin, relaxed slab, and isn't the mean's error. In 173 test designs the innermost atoms alone moved the mean by at most about 0.25 eV.", "crystals": ["AlPO₄ is indexed in P3221, with a = 4.892 Å, c = 10.889 Å, as DFT relaxed it. It started from the Crystallography Open Database's entry 9006404, which PET-MAD relaxed first."], "structure_relaxed_by_PET_MAD": {"cell_angstrom": [[-3.269, 9.221, 0.0], [-13.004, -4.611, 0.0], [0.0, 0.0, 28.244]], "elements": ["O", "O", "O", "O", "Al", "Al", "P", "P", "O", "O", "O", "O", "O", "O", "O", "O", "Al", "Al", "P", "P", "O", "O", "O", "O", "O", "O", "O", "O", "P", "P", "Al", "Al", "O", "O", "O", "O", "O", "O", "O", "O", "Al", "Al", "P", "P", "O", "O", "O", "O", "O", "O", "O", "O", "Al", "Al", "P", "P", "O", "O", "O", "O", "O", "O", "O", "O", "P", "P", "Al", "Al", "O", "O", "O", "O", "O", "O", "O", "O", "Al", "Al", "P", "P", "O", "O", "O", "O", "O", "O", "O", "O", "Al", "Al", "P", "P", "O", "O", "O", "O", "O", "O", "O", "O", "P", "P", "Al", "Al", "O", "O", "O", "O", "Mo", "Mo", "Mo", "Mo", "Mo", "Mo", "Mo", "Mo", "Mo", "Mo", "Mo", "Mo", "Mo", "Mo", "Mo", "Mo", "Mo", "Mo", "Mo", "Mo", "Mo", "Mo", "Mo", "Mo", "Mo", "Mo", "Mo", "Mo", "Mo", "Mo", "Mo", "Mo", "Mo", "Mo", "Mo", "Mo", "Mo", "Mo", "Mo", "Mo", "Mo", "Mo", "Mo", "Mo", "Mo", "Mo", "Mo", "Mo", "Mo", "Mo", "Mo", "Mo", "Mo", "Mo", "Mo", "Mo", "Mo", "Mo", "Mo", "Mo", "Mo", "Mo", "Mo", "Mo", "Mo", "Mo", "Mo", "Mo", "Mo", "Mo", "Mo", "Mo"], "positions_angstrom": [[-1.717, 0.103, 5.5], [-3.352, 4.713, 5.5], [-8.666, -0.375, 5.698], [-10.301, 4.235, 5.698], [-10.153, 0.272, 6.578], [-11.788, 4.882, 6.578], [-2.865, 0.334, 6.524], [-4.5, 4.944, 6.524], [-6.642, 1.108, 6.206], [-8.277, 5.719, 6.206], [-12.234, -3.357, 6.301], [-13.869, 1.254, 6.301], [-3.799, -0.872, 6.6], [-5.434, 3.738, 6.6], [-11.198, -1.119, 6.672], [-12.832, 3.491, 6.672], [-2.089, 4.764, 6.848], [-0.454, 0.154, 6.848], [-7.737, 0.216, 6.794], [-9.371, 4.827, 6.794], [-3.781, 1.554, 6.367], [-5.415, 6.164, 6.367], [-9.745, -3.112, 6.532], [-11.379, 1.498, 6.532], [-1.946, 0.547, 7.758], [-3.58, 5.157, 7.758], [-8.841, 1.001, 7.563], [-10.476, 5.611, 7.563], [-11.101, -2.605, 7.008], [-12.735, 2.006, 7.008], [-5.375, 2.04, 6.966], [-7.01, 6.65, 6.966], [-7.082, -0.817, 7.722], [-8.716, 3.793, 7.722], [-1.296, 3.596, 7.93], [-2.931, 8.206, 7.93], [-11.295, -2.778, 8.524], [-12.93, 1.833, 8.524], [-5.792, 1.951, 8.684], [-7.426, 6.562, 8.684], [-7.218, -1.161, 9.461], [-8.853, 3.45, 9.461], [-1.533, 3.453, 9.464], [-3.167, 8.063, 9.464], [-3.398, -0.469, 9.555], [-5.032, 4.142, 9.555], [-10.554, -0.31, 9.564], [-12.188, 4.3, 9.564], [-2.412, 2.233, 9.752], [-4.046, 6.844, 9.752], [-8.168, -2.576, 9.836], [-9.802, 2.034, 9.836], [-11.553, -1.703, 9.888], [-13.188, 2.907, 9.888], [-5.867, 2.903, 9.888], [-7.502, 7.514, 9.888], [-0.629, 0.097, 9.94], [-2.264, 4.707, 9.94], [-8.157, 0.143, 10.211], [-9.788, 4.754, 10.216], [-13.201, -1.275, 10.182], [-14.836, 3.336, 10.175], [-5.666, -1.314, 10.225], [-7.299, 3.279, 10.247], [-9.61, 0.606, 10.376], [-11.245, 5.22, 10.379], [-2.241, 0.598, 10.222], [-3.892, 5.208, 10.243], [-5.161, 2.168, 11.028], [-6.883, 6.794, 11.087], [-10.957, -2.634, 11.245], [-12.759, 2.132, 11.422], [-10.006, 0.498, 11.873], [-11.622, 5.114, 11.878], [-2.497, 0.517, 11.989], [-4.352, 5.118, 11.981], [-5.495, 1.856, 12.664], [-7.299, 6.507, 12.721], [-11.457, -2.713, 12.679], [-13.018, 2.059, 12.916], [-1.848, 2.672, 13.128], [-3.559, 7.246, 12.97], [-7.598, -1.795, 12.935], [-8.906, 2.628, 12.909], [-12.388, -3.917, 12.86], [-13.822, 0.797, 13.276], [-6.537, 0.455, 12.635], [-8.164, 4.997, 12.817], [-9.993, 1.307, 13.455], [-8.485, -3.293, 13.46], [-2.541, 1.32, 13.273], [-4.342, 5.961, 13.244], [-12.154, -1.397, 13.025], [-13.804, 3.274, 13.449], [-5.097, -1.475, 13.327], [-6.439, 3.209, 13.232], [-10.243, -2.868, 13.645], [-11.638, 2.044, 13.655], [-4.046, 1.598, 13.63], [-5.815, 6.36, 13.667], [-6.5, -0.86, 13.388], [-7.897, 3.632, 13.41], [-13.614, -0.874, 13.864], [-15.504, 3.795, 13.783], [-2.008, 0.479, 14.46], [-3.758, 5.162, 14.424], [-8.032, 3.744, 14.969], [-6.725, -0.467, 14.895], [-14.83, 14.794, 16.266], [-14.758, 12.109, 16.122], [-14.443, 9.234, 16.176], [-14.296, 6.539, 16.109], [-17.444, 12.844, 16.24], [-17.194, 9.995, 16.255], [-16.887, 7.288, 16.364], [-16.85, 4.351, 16.189], [-19.953, 10.882, 16.259], [-19.809, 8.049, 16.209], [-19.55, 5.274, 16.22], [-22.685, 11.571, 16.273], [-22.495, 8.549, 16.298], [-22.246, 5.905, 16.311], [-21.995, 2.996, 16.358], [-25.328, 9.619, 16.302], [-12.105, 11.244, 16.208], [-11.857, 8.7, 16.127], [-10.362, 6.749, 18.355], [-13.445, 13.106, 18.337], [-13.281, 10.293, 18.307], [-13.074, 7.471, 18.271], [-16.177, 13.867, 18.312], [-15.949, 11.044, 18.276], [-15.754, 8.229, 18.342], [-15.589, 5.396, 18.291], [-18.667, 11.839, 18.32], [-18.503, 9.018, 18.284], [-18.343, 6.184, 18.316], [-21.417, 12.607, 18.31], [-21.195, 9.786, 18.309], [-20.994, 6.965, 18.335], [-20.816, 4.133, 18.344], [-23.881, 10.519, 18.344], [-23.724, 7.726, 18.338], [-23.562, 4.926, 18.31], [-14.891, 14.899, 20.522], [-14.705, 12.081, 20.522], [-14.52, 9.264, 20.522], [-14.334, 6.446, 20.522], [-17.418, 12.85, 20.522], [-17.232, 10.032, 20.522], [-17.046, 7.215, 20.522], [-16.86, 4.397, 20.522], [-19.944, 10.801, 20.522], [-19.758, 7.983, 20.522], [-19.572, 5.166, 20.522], [-22.656, 11.569, 20.522], [-22.47, 8.752, 20.522], [-22.284, 5.934, 20.522], [-22.099, 3.116, 20.522], [-25.182, 9.52, 20.522], [-11.993, 11.313, 20.522], [-11.807, 8.496, 20.522], [-10.358, 6.702, 22.744], [-13.442, 13.106, 22.744], [-13.256, 10.288, 22.744], [-13.071, 7.471, 22.744], [-16.154, 13.874, 22.744], [-15.968, 11.057, 22.744], [-15.783, 8.239, 22.744], [-15.597, 5.422, 22.744], [-18.681, 11.825, 22.744], [-18.495, 9.008, 22.744], [-18.309, 6.19, 22.744], [-21.393, 12.594, 22.744], [-21.207, 9.776, 22.744], [-21.021, 6.959, 22.744], [-20.836, 4.141, 22.744], [-23.919, 10.544, 22.744], [-23.734, 7.727, 22.744], [-23.548, 4.91, 22.744]]}, "structure_relaxed_by_DFT": {"cell_angstrom": [[-3.269, 9.221, 0.0], [-13.004, -4.611, 0.0], [0.0, 0.0, 28.244]], "elements": ["O", "O", "O", "O", "Al", "Al", "P", "P", "O", "O", "O", "O", "O", "O", "O", "O", "Al", "Al", "P", "P", "O", "O", "O", "O", "O", "O", "O", "O", "P", "P", "Al", "Al", "O", "O", "O", "O", "O", "O", "O", "O", "Al", "Al", "P", "P", "O", "O", "O", "O", "O", "O", "O", "O", "Al", "Al", "P", "P", "O", "O", "O", "O", "O", "O", "O", "O", "P", "P", "Al", "Al", "O", "O", "O", "O", "O", "O", "O", "O", "Al", "Al", "P", "P", "O", "O", "O", "O", "O", "O", "O", "O", "Al", "Al", "P", "P", "O", "O", "O", "O", "O", "O", "O", "O", "P", "P", "Al", "Al", "O", "O", "O", "O", "Mo", "Mo", "Mo", "Mo", "Mo", "Mo", "Mo", "Mo", "Mo", "Mo", "Mo", "Mo", "Mo", "Mo", "Mo", "Mo", "Mo", "Mo", "Mo", "Mo", "Mo", "Mo", "Mo", "Mo", "Mo", "Mo", "Mo", "Mo", "Mo", "Mo", "Mo", "Mo", "Mo", "Mo", "Mo", "Mo", "Mo", "Mo", "Mo", "Mo", "Mo", "Mo", "Mo", "Mo", "Mo", "Mo", "Mo", "Mo", "Mo", "Mo", "Mo", "Mo", "Mo", "Mo", "Mo", "Mo", "Mo", "Mo", "Mo", "Mo", "Mo", "Mo", "Mo", "Mo", "Mo", "Mo", "Mo", "Mo", "Mo", "Mo", "Mo", "Mo"], "positions_angstrom": [[-1.717, 0.103, 5.5], [-3.352, 4.713, 5.5], [-8.666, -0.375, 5.698], [-10.301, 4.235, 5.698], [-10.153, 0.272, 6.578], [-11.788, 4.882, 6.578], [-2.865, 0.334, 6.524], [-4.5, 4.944, 6.524], [-6.642, 1.108, 6.206], [-8.277, 5.719, 6.206], [-12.234, -3.357, 6.301], [-13.869, 1.254, 6.301], [-3.799, -0.872, 6.6], [-5.434, 3.738, 6.6], [-11.198, -1.119, 6.672], [-12.832, 3.491, 6.672], [-2.089, 4.764, 6.848], [-0.454, 0.154, 6.848], [-7.737, 0.216, 6.794], [-9.371, 4.827, 6.794], [-3.781, 1.554, 6.367], [-5.415, 6.164, 6.367], [-9.745, -3.112, 6.532], [-11.379, 1.498, 6.532], [-1.946, 0.547, 7.758], [-3.58, 5.157, 7.758], [-8.841, 1.001, 7.563], [-10.476, 5.611, 7.563], [-11.101, -2.605, 7.008], [-12.735, 2.006, 7.008], [-5.375, 2.04, 6.966], [-7.01, 6.65, 6.966], [-7.082, -0.817, 7.722], [-8.716, 3.793, 7.722], [-1.296, 3.596, 7.93], [-2.931, 8.206, 7.93], [-11.295, -2.778, 8.524], [-12.93, 1.833, 8.524], [-5.792, 1.951, 8.684], [-7.426, 6.562, 8.684], [-7.218, -1.161, 9.461], [-8.853, 3.45, 9.461], [-1.533, 3.453, 9.464], [-3.167, 8.063, 9.464], [-3.398, -0.469, 9.555], [-5.032, 4.142, 9.555], [-10.554, -0.31, 9.564], [-12.188, 4.3, 9.564], [-2.412, 2.233, 9.752], [-4.046, 6.844, 9.752], [-8.168, -2.576, 9.836], [-9.802, 2.034, 9.836], [-11.553, -1.703, 9.888], [-13.188, 2.907, 9.888], [-5.867, 2.903, 9.888], [-7.502, 7.514, 9.888], [-0.629, 0.097, 9.94], [-2.264, 4.707, 9.94], [-8.161, 0.145, 10.195], [-9.793, 4.756, 10.204], [-13.197, -1.272, 10.163], [-14.832, 3.346, 10.157], [-5.665, -1.302, 10.203], [-7.299, 3.291, 10.224], [-9.613, 0.608, 10.391], [-11.249, 5.223, 10.396], [-2.244, 0.595, 10.24], [-3.896, 5.208, 10.259], [-5.168, 2.162, 11.018], [-6.89, 6.785, 11.078], [-10.949, -2.643, 11.217], [-12.802, 2.092, 11.402], [-10.004, 0.516, 11.879], [-11.623, 5.132, 11.885], [-2.522, 0.474, 11.972], [-4.364, 5.127, 11.965], [-5.514, 1.901, 12.669], [-7.298, 6.549, 12.734], [-11.47, -2.695, 12.649], [-13.024, 2.079, 12.913], [-1.827, 2.654, 13.012], [-3.561, 7.289, 12.866], [-7.61, -1.753, 12.887], [-8.918, 2.685, 12.824], [-12.41, -3.892, 12.819], [-13.788, 0.812, 13.343], [-6.578, 0.517, 12.634], [-8.189, 5.058, 12.832], [-9.988, 1.368, 13.472], [-8.491, -3.252, 13.493], [-2.549, 1.328, 13.23], [-4.332, 6.014, 13.205], [-12.171, -1.374, 12.955], [-13.833, 3.294, 13.395], [-5.104, -1.406, 13.231], [-6.451, 3.283, 13.155], [-10.271, -2.846, 13.616], [-11.635, 2.144, 13.609], [-4.042, 1.649, 13.568], [-5.799, 6.41, 13.636], [-6.514, -0.823, 13.339], [-7.914, 3.667, 13.364], [-13.631, -0.904, 13.846], [-15.528, 3.821, 13.75], [-2.026, 0.49, 14.418], [-3.716, 5.228, 14.368], [-8.029, 3.718, 14.927], [-6.701, -0.476, 14.86], [-14.81, 14.813, 16.245], [-14.728, 12.024, 16.118], [-14.391, 9.214, 16.246], [-14.213, 6.473, 16.108], [-17.435, 12.823, 16.219], [-17.199, 9.974, 16.235], [-16.887, 7.276, 16.324], [-16.79, 4.351, 16.159], [-19.946, 10.81, 16.265], [-19.784, 7.984, 16.249], [-19.499, 5.254, 16.232], [-22.63, 11.556, 16.254], [-22.49, 8.562, 16.298], [-22.255, 5.853, 16.301], [-21.966, 2.971, 16.303], [-25.308, 9.602, 16.242], [-12.106, 11.216, 16.179], [-11.808, 8.614, 16.144], [-10.331, 6.723, 18.337], [-13.424, 13.063, 18.292], [-13.249, 10.252, 18.313], [-13.036, 7.425, 18.277], [-16.139, 13.829, 18.311], [-15.938, 11.038, 18.278], [-15.739, 8.189, 18.318], [-15.551, 5.38, 18.282], [-18.642, 11.833, 18.306], [-18.465, 9.0, 18.285], [-18.304, 6.147, 18.312], [-21.393, 12.579, 18.299], [-21.178, 9.757, 18.318], [-20.975, 6.938, 18.333], [-20.796, 4.107, 18.318], [-23.878, 10.492, 18.327], [-23.692, 7.708, 18.323], [-23.527, 4.893, 18.295], [-14.863, 14.874, 20.476], [-14.677, 12.056, 20.476], [-14.491, 9.239, 20.476], [-14.306, 6.421, 20.476], [-17.389, 12.825, 20.476], [-17.203, 10.007, 20.476], [-17.018, 7.19, 20.476], [-16.832, 4.372, 20.476], [-19.916, 10.776, 20.476], [-19.73, 7.958, 20.476], [-19.544, 5.14, 20.476], [-22.628, 11.544, 20.476], [-22.442, 8.726, 20.476], [-22.256, 5.909, 20.476], [-22.07, 3.091, 20.476], [-25.154, 9.495, 20.476], [-11.965, 11.288, 20.476], [-11.779, 8.47, 20.476], [-10.33, 6.677, 22.699], [-13.414, 13.081, 22.699], [-13.228, 10.263, 22.699], [-13.042, 7.446, 22.699], [-16.126, 13.849, 22.699], [-15.94, 11.032, 22.699], [-15.754, 8.214, 22.699], [-15.569, 5.396, 22.699], [-18.652, 11.8, 22.699], [-18.467, 8.982, 22.699], [-18.281, 6.165, 22.699], [-21.364, 12.568, 22.699], [-21.179, 9.751, 22.699], [-20.993, 6.933, 22.699], [-20.807, 4.116, 22.699], [-23.891, 10.519, 22.699], [-23.705, 7.702, 22.699], [-23.519, 4.884, 22.699]]}, "notes_on_the_results": {"warnings": ["The ceramic's top, from which the height is taken, is at its highest O, and 0.63 Å above the bare face's. Of the atoms in its outer 1 Å, 7 of 12 O have risen by 0.12 to 0.63 Å, 4 of 4 Al have risen by 0.52 to 0.61 Å and 2 of 12 O have sunk by 0.58 to 0.78 Å. The rest have kept their heights within 0.1 Å.", "Relaxed from where they part, the two sides would give 1.36 J/m². The work to part is less, since a side lies lower when it's relaxed as it was first made.", "The face's reconstructions come from short searches, so the film or the bare face may prefer yet another.", "To fit the cell, the film's area is enlarged by over 5%. The metal's surface energy is that strained film's. The comparison with measurements used unstrained ones, so it doesn't test this one.", "The work to part, the contact angle and any cap on the work of adhesion are the strained film's too. A thick film or a drop would shed the strain, and its values would need a less strained cell."]}, "run_times": ["search of a film's placings with PET-MAD (180 atoms): 458 s on 16 vCPUs (AMD EPYC).", "r²SCAN+rVV10 relaxation of a slab, 6 runs (72 to 180 atoms): 121 to 1,072 s each on 16 vCPUs (AMD EPYC).", "r²SCAN+rVV10 single point of a bare slab, 2 runs (108 atoms): 88 to 104 s each on 16 vCPUs (Intel Xeon).", "r²SCAN+rVV10 single point of a bare film in the DFT code, 2 runs (72 atoms): 86 to 99 s each on 16 vCPUs (Intel Xeon).", "r²SCAN+rVV10 single point of a joined cell, 2 runs (180 atoms): 173 to 402 s each on 16 vCPUs (Intel Xeon).", "r²SCAN+rVV10 single point of a crystal (18 atoms): 4 s on 16 vCPUs (AMD EPYC).", "HSE06 single point of a crystal (18 atoms): 16 s on 16 vCPUs (Intel Xeon).", "search of a film's placings with PET-MAD (180 atoms): 389 s on 16 vCPUs (AMD EPYC).", "r²SCAN+rVV10 relaxation of a joined cell (180 atoms): 639 s on 16 vCPUs (Intel Xeon).", "r²SCAN+rVV10 relaxation of a bare slab, 3 runs (108 atoms): 143 to 988 s each on 16 vCPUs (AMD EPYC, Intel Xeon).", "r²SCAN+rVV10 relaxation of a bare film in the DFT code, 2 runs (72 atoms): 157 to 637 s each on 16 vCPUs (AMD EPYC, Intel Xeon).", "r²SCAN+rVV10 relaxation of a metal's crystal and slab, 2 runs (8 atoms): 21 to 22 s each on 16 vCPUs (AMD EPYC)."]}